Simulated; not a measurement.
{"material": "P-3m1 TiSe₂(0001) on Fm-3m YP(100)", "family": "joints between two conductors", "design": {"substrate": "YP", "film": "TiSe2", "fit": 1}, "method": "One abrupt interface between two stoichiometric slabs in vacuum, at 0 K, with the film strained to the substrate. Indices are on the axes of each space group's standard setting. Each crystal was relaxed beforehand in r²SCAN+rVV10 in VASP. The learned potential PET-MAD ranked its faces and endings, and with D3 chose the arrangement, and but for magnetic metals and some other magnets set the film's thinning and inner displacements and each slab's far face, which DFT holds as they are. r²SCAN+rVV10 in our DFT code (PAW, 480 eV, dipole correction) relaxed up to 6 Å on each side of the interface, and the same atoms of each slab alone, for up to three pairs of endings. The values are those of the pair with the highest work of separation less the cost of its two cuts, which is the potential's less what the bare slabs gain in DFT.", "check_against_measurements": {"summary": "The works were compared with published values for 30 pairs. The 6 pairs of solid elements, whose values rest on estimated surface energies, were 0.27 J/m² off (root mean square), but the 24 of a metal on a carbide, nitride or boride, mostly measured as liquid drops and then raised by 28% (the median by which the solid metals' calculated surface energies exceed their liquids' measured surface tensions), were 1.3 J/m² too high on average, and their differences hardly beat predicting none (1.15 against 1.26 J/m²). The work functions of 41 faces, nearly all of elements, were 0.31 eV off, and 0.11 eV too low on average. Works between other compounds, and the distance, are unchecked. About a fifth of the library was added after this comparison: most of its magnets, ordered alloys and semimetals, every crystal of over 24 atoms, and those with Pr, Nd or a noble gas.", "properties": {"work of separation": {"bar": "missed, with an error in a change of 1.18 J/m², against a bar of 0.45 and 1.44 for predicting no change", "least_change_taken_as_resolved": "1.45 J/m²"}, "contact potential": {"bar": "missed, with an error in a change of 0.41 eV, against a bar of 0.30 and 0.82 for predicting no change", "least_change_taken_as_resolved": "0.45 eV"}}}, "warnings": ["Nothing tests how far the two crystals would react in time, or whether this interface could be grown. Other faces, endings or oxygen contents can give very different values."], "caution": "Some of these results are doubtful; see the notes after them.", "substrate": {"formula": "YP", "space_group": "Fm-3m", "lattice_lengths_A": [5.67, 5.67, 5.67], "face": "(100)", "cells_in_the_ending": 1, "outer_planes_before_relaxing": "YP, YP at 2.8 Å", "on_the_relaxed_bare_face": "each element's outermost atom lies at a depth of 0.0 Å for P and 0.1 Å for Y", "bare_work_function_eV": 4.03}, "film": {"formula": "TiSe2", "space_group": "P-3m1", "lattice_lengths_A": [3.546, 3.546, 6.074], "face": "(0001)", "cells_in_the_ending": 1, "outer_planes_before_relaxing": "Se, Ti at 1.5 Å", "on_the_relaxed_bare_face": "each element's outermost atom lies at a depth of 0.0 Å for Se and 1.5 Å for Ti", "note": "The lattice lengths are the unstrained crystal's, and the bare levels the strained film's.", "bare_work_function_eV": 5.49}, "fit": "15 cells of TiSe₂(0001) on 10 of YP(100), with [25-70] along [01-2], in 160.7 Å² and 190 atoms; the film is strained by +1.1% and −2.7% in the plane and +1.3% along its normal", "values": {"work_of_separation_J_per_m2": 0.58, "shortest_distance_across_A": 3.08, "contact_potential_eV": 1.46}, "standard_errors": {"contact_potential_eV": 0.06}, "definitions": {"work_of_separation_J_per_m2": "The energy to part the interface into two relaxed slabs, with the film still strained.", "shortest_distance_across_A": "The shortest distance between an atom of the substrate and one of the film.", "contact_potential_eV": "The film's work function less the substrate's, on the bare faces that join.", "standard_errors": "Rough allowances for tied endings, a field in a slab, charge in r²SCAN's bands or a semimetal's gap on the k-mesh. They aren't statistical, and leave out the method's own error."}, "search": ["the learned potential PET-MAD, with D3's dispersion, relaxed 32 placings, and has a work of separation of 0.75 J/m² for this one", "YP ends, before relaxing and in one cell of its face, in YP, YP at 2.8 Å", "TiSe₂ ends, before relaxing and in one cell of its face, in Se, Ti at 1.5 Å"], "other_endings": [], "bonding": "shortest distance across 3.08 Å (Se–Y, the film's atom first); contacts within 1.17 times their covalent radii and 0.7 Å of both atoms' shortest: Se–Y 8.1 per nm² at 3.08–3.58 Å", "structure": {"cell_A": [[4.009, 12.027, 0.0], [-12.027, 4.009, 0.0], [0.0, 0.0, 38.4]], "symbols": "Y P Y P Y P Y P Y P Y P Y P Y P Y P Y P Y P Y P Y P Y P Y P Y P Y P Y P Y P Y P Y P Y P Y P Y P Y P Y P Y P Y P Y P Y P Y P Y P Y P Y P Y P Y P Y P Y P Y P Y P Y P Y P Y P Y P Y P Y P Y P Y P Y P Y P Se Ti Se Se Ti Se Se Ti Se Se Ti Se Se Ti Se Se Ti Se Se Ti Se Se Ti Se Se Ti Se Se Ti Se Se Ti Se Se Ti Se Se Ti Se Se Ti Se Se Ti Se Se Ti Se Se Ti Se Se Ti Se Se Ti Se Se Ti Se Se Ti Se Se Ti Se Se Ti Se Se Ti Se Se Ti Se Se Ti Se Se Ti Se Se Ti Se Se Ti Se Se Ti Se", "substrate_atoms": 100, "positions_from_the_learned_potential_A": [[-8.02, 4.01, 7.6], [-6.01, 6.02, 7.48], [-6.01, 6.02, 10.33], [-8.02, 4.01, 10.35], [-8.02, 4.01, 13.17], [-6.01, 6.01, 13.17], [-6.01, 6.02, 16.02], [-8.01, 4.01, 16.01], [-8.01, 4.03, 18.86], [-6.01, 6.01, 18.75], [-8.02, 8.02, 7.6], [-6.01, 10.03, 7.48], [-6.01, 10.02, 10.33], [-8.02, 8.02, 10.35], [-8.02, 8.02, 13.17], [-6.01, 10.02, 13.17], [-6.01, 10.01, 16.02], [-8.02, 8.02, 16.01], [-8.01, 8.02, 18.9], [-6.0, 10.02, 18.76], [-8.02, 12.03, 7.6], [-6.01, 14.03, 7.48], [-6.01, 14.03, 10.33], [-8.02, 12.03, 10.35], [-8.02, 12.03, 13.17], [-6.01, 14.03, 13.17], [-6.01, 14.03, 16.02], [-8.01, 12.03, 16.0], [-8.01, 12.01, 18.84], [-6.02, 14.02, 18.76], [-4.01, 4.01, 7.6], [-2.0, 6.02, 7.48], [-2.0, 6.02, 10.33], [-4.01, 4.01, 10.35], [-4.01, 4.01, 13.17], [-2.0, 6.01, 13.17], [-2.0, 6.01, 16.02], [-4.01, 4.01, 16.0], [-4.0, 4.02, 18.84], [-2.0, 6.0, 18.74], [-4.01, 8.02, 7.6], [-2.0, 10.03, 7.48], [-2.0, 10.02, 10.33], [-4.01, 8.02, 10.35], [-4.01, 8.02, 13.17], [-2.0, 10.02, 13.17], [-2.0, 10.01, 16.02], [-4.01, 8.01, 16.02], [-4.0, 8.01, 18.91], [-2.02, 10.01, 18.76], [-4.01, 12.03, 7.6], [-6.01, 2.01, 7.48], [-6.01, 2.01, 10.33], [-4.01, 12.03, 10.35], [-4.01, 12.03, 13.17], [-6.01, 2.0, 13.17], [-2.0, 14.03, 16.01], [-4.01, 12.02, 16.0], [-4.01, 12.0, 18.85], [-1.99, 14.03, 18.76], [-0.0, 0.0, 7.6], [-10.02, 6.02, 7.48], [-10.02, 6.02, 10.33], [-0.0, 0.0, 10.35], [0.0, 0.0, 13.17], [-10.02, 6.01, 13.17], [-10.02, 6.01, 16.02], [-12.02, 4.01, 16.02], [-12.02, 4.01, 18.89], [-10.0, 6.01, 18.75], [-0.0, 4.01, 7.6], [2.0, 6.02, 7.48], [2.0, 6.02, 10.33], [-0.0, 4.01, 10.35], [-0.0, 4.01, 13.17], [2.0, 6.01, 13.17], [-10.02, 10.02, 16.02], [0.0, 4.01, 16.0], [0.0, 4.01, 18.85], [-10.01, 10.02, 18.74], [-0.0, 8.02, 7.6], [2.0, 10.03, 7.48], [2.0, 10.02, 10.33], [-0.0, 8.02, 10.35], [-0.0, 8.02, 13.17], [2.0, 10.02, 13.17], [2.0, 10.02, 16.02], [0.0, 8.01, 16.0], [0.01, 8.01, 18.87], [1.98, 10.01, 18.76], [-0.0, 12.03, 7.6], [-2.0, 2.01, 7.48], [-2.0, 2.01, 10.33], [-0.0, 12.03, 10.35], [-0.0, 12.03, 13.17], [-2.0, 2.0, 13.17], [-2.0, 2.0, 16.02], [-0.0, 12.02, 16.01], [0.0, 12.0, 18.87], [-1.97, 2.0, 18.76], [0.94, 3.47, 30.92], [1.0, 5.5, 29.39], [-9.34, 8.36, 27.86], [0.92, 3.47, 24.87], [0.99, 5.48, 23.31], [-9.37, 8.28, 21.76], [-7.61, 7.21, 30.92], [-7.55, 9.24, 29.39], [-5.86, 8.09, 27.86], [-7.65, 7.2, 24.84], [-7.58, 9.23, 23.31], [-5.91, 8.04, 21.75], [-4.14, 6.94, 30.92], [-4.07, 8.97, 29.39], [-2.39, 7.82, 27.86], [-4.17, 6.93, 24.82], [-4.13, 8.98, 23.3], [-2.45, 7.8, 21.75], [-0.93, 0.53, 30.92], [-0.87, 2.56, 29.39], [-11.21, 5.42, 27.86], [-0.98, 0.52, 25.0], [-0.91, 2.51, 23.43], [-11.29, 5.34, 21.86], [-9.49, 4.27, 30.92], [-9.42, 6.3, 29.39], [-7.74, 5.15, 27.86], [-9.52, 4.3, 24.99], [-9.47, 6.25, 23.37], [-7.79, 5.07, 21.83], [-6.01, 4.0, 30.92], [-5.94, 6.03, 29.39], [-4.26, 4.88, 27.86], [-6.04, 4.04, 24.97], [-5.98, 6.0, 23.35], [-4.31, 4.8, 21.81], [-2.54, 3.74, 30.92], [-2.47, 5.77, 29.39], [-0.79, 4.61, 27.86], [-2.55, 3.76, 24.92], [-2.49, 5.74, 23.33], [-0.83, 4.53, 21.78], [1.2, 9.62, 30.92], [1.27, 11.65, 29.39], [2.95, 10.49, 27.86], [1.13, 9.56, 24.9], [1.27, 11.64, 23.48], [2.95, 10.53, 21.9], [-7.35, 13.36, 30.92], [-7.28, 15.39, 29.39], [-5.6, 14.23, 27.86], [-7.42, 13.3, 24.96], [-7.29, 15.36, 23.52], [-5.62, 14.25, 21.97], [-3.87, 13.09, 30.92], [-7.82, 3.09, 29.39], [-2.12, 13.97, 27.86], [-3.93, 13.03, 24.99], [-7.84, 3.05, 23.53], [-2.18, 13.96, 21.98], [-0.4, 12.82, 30.92], [-4.34, 2.83, 29.39], [-2.66, 1.67, 27.86], [-0.45, 12.78, 25.0], [-4.38, 2.78, 23.5], [-2.74, 1.64, 21.94], [-9.22, 10.42, 30.92], [-9.15, 12.45, 29.39], [-7.47, 11.3, 27.86], [-9.26, 10.39, 24.83], [2.81, 8.47, 23.36], [-7.51, 11.32, 21.79], [-5.74, 10.15, 30.92], [-5.68, 12.18, 29.39], [-3.99, 11.03, 27.86], [-5.8, 10.1, 24.85], [-5.73, 12.21, 23.42], [-4.03, 11.07, 21.81], [-2.27, 9.88, 30.92], [-2.2, 11.91, 29.39], [-0.52, 10.76, 27.86], [-2.33, 9.83, 24.87], [-2.23, 11.93, 23.45], [-0.53, 10.81, 21.82], [-0.67, 6.68, 30.92], [-0.6, 8.71, 29.39], [1.08, 7.55, 27.86], [-0.7, 6.66, 24.81], [-0.67, 8.74, 23.31], [1.04, 7.56, 21.76]], "relaxed_positions_A": [[-8.02, 4.01, 7.6], [-6.01, 6.02, 7.48], [-6.01, 6.02, 10.33], [-8.02, 4.01, 10.35], [-8.02, 4.01, 13.17], [-6.01, 6.01, 13.17], [-6.01, 6.02, 16.01], [-8.02, 4.01, 16.01], [-8.01, 4.04, 18.85], [-6.01, 6.02, 18.77], [-8.02, 8.02, 7.6], [-6.01, 10.03, 7.48], [-6.01, 10.02, 10.33], [-8.02, 8.02, 10.35], [-8.02, 8.02, 13.17], [-6.01, 10.02, 13.17], [-6.01, 10.02, 16.01], [-8.02, 8.02, 16.01], [-8.02, 8.02, 18.87], [-6.01, 10.02, 18.78], [-8.02, 12.03, 7.6], [-6.01, 14.03, 7.48], [-6.01, 14.03, 10.33], [-8.02, 12.03, 10.35], [-8.02, 12.03, 13.17], [-6.01, 14.03, 13.17], [-6.01, 14.03, 16.01], [-8.01, 12.03, 16.0], [-8.01, 12.01, 18.83], [-6.02, 14.03, 18.82], [-4.01, 4.01, 7.6], [-2.0, 6.02, 7.48], [-2.0, 6.02, 10.33], [-4.01, 4.01, 10.35], [-4.01, 4.01, 13.17], [-2.0, 6.01, 13.17], [-2.0, 6.02, 16.0], [-4.01, 4.01, 16.0], [-4.01, 4.03, 18.83], [-2.0, 6.01, 18.77], [-4.01, 8.02, 7.6], [-2.0, 10.03, 7.48], [-2.0, 10.02, 10.33], [-4.01, 8.02, 10.35], [-4.01, 8.02, 13.17], [-2.0, 10.02, 13.17], [-2.01, 10.02, 16.01], [-4.01, 8.02, 16.01], [-4.01, 8.01, 18.88], [-2.01, 10.01, 18.79], [-4.01, 12.03, 7.6], [-6.01, 2.01, 7.48], [-6.01, 2.01, 10.33], [-4.01, 12.03, 10.35], [-4.01, 12.03, 13.17], [-6.01, 2.0, 13.17], [-2.0, 14.03, 16.01], [-4.01, 12.03, 16.0], [-4.01, 11.99, 18.84], [-2.0, 14.03, 18.83], [-0.0, 0.0, 7.6], [-10.02, 6.02, 7.48], [-10.02, 6.02, 10.33], [-0.0, 0.0, 10.35], [0.0, 0.0, 13.17], [-10.02, 6.01, 13.17], [-10.02, 6.01, 16.01], [-12.03, 4.01, 16.02], [-12.02, 4.02, 18.88], [-10.01, 6.02, 18.78], [-0.0, 4.01, 7.6], [2.0, 6.02, 7.48], [2.0, 6.02, 10.33], [-0.0, 4.01, 10.35], [0.0, 4.01, 13.17], [2.0, 6.01, 13.17], [-10.02, 10.02, 16.01], [-0.0, 4.01, 16.0], [-0.01, 4.02, 18.84], [-10.01, 10.02, 18.78], [-0.0, 8.02, 7.6], [2.0, 10.03, 7.48], [2.0, 10.02, 10.33], [-0.0, 8.02, 10.35], [0.0, 8.02, 13.17], [2.0, 10.02, 13.17], [2.0, 10.02, 16.01], [0.0, 8.02, 16.0], [0.01, 8.01, 18.85], [1.99, 10.01, 18.8], [-0.0, 12.03, 7.6], [-2.0, 2.01, 7.48], [-2.0, 2.01, 10.33], [-0.0, 12.03, 10.35], [0.0, 12.03, 13.17], [-2.0, 2.0, 13.17], [-2.0, 2.0, 16.01], [-0.0, 12.03, 16.01], [-0.0, 12.0, 18.86], [-1.99, 2.01, 18.8], [0.96, 3.47, 31.01], [1.03, 5.51, 29.48], [-9.32, 8.36, 27.95], [0.92, 3.48, 24.88], [0.97, 5.48, 23.31], [-9.37, 8.28, 21.77], [-7.59, 7.22, 31.01], [-7.53, 9.25, 29.48], [-5.84, 8.09, 27.95], [-7.64, 7.2, 24.85], [-7.59, 9.23, 23.3], [-5.9, 8.04, 21.76], [-4.12, 6.95, 31.01], [-4.05, 8.98, 29.48], [-2.37, 7.83, 27.95], [-4.17, 6.93, 24.82], [-4.13, 8.98, 23.3], [-2.44, 7.8, 21.76], [-0.91, 0.53, 31.01], [-0.84, 2.57, 29.48], [-11.19, 5.42, 27.95], [-0.97, 0.52, 25.01], [-0.9, 2.51, 23.44], [-11.27, 5.34, 21.88], [-9.46, 4.28, 31.01], [-9.4, 6.31, 29.48], [-7.71, 5.15, 27.95], [-9.52, 4.29, 24.99], [-9.46, 6.26, 23.39], [-7.79, 5.06, 21.84], [-5.99, 4.01, 31.01], [-5.92, 6.04, 29.48], [-4.24, 4.89, 27.95], [-6.04, 4.04, 24.97], [-5.98, 6.0, 23.36], [-4.3, 4.79, 21.81], [-2.51, 3.74, 31.01], [-2.45, 5.77, 29.48], [-0.76, 4.62, 27.95], [-2.55, 3.76, 24.93], [-2.51, 5.75, 23.34], [-0.82, 4.52, 21.79], [1.23, 9.62, 31.01], [1.29, 11.65, 29.48], [2.98, 10.5, 27.95], [1.13, 9.56, 24.9], [1.26, 11.64, 23.48], [2.94, 10.53, 21.91], [-7.32, 13.36, 31.01], [-7.26, 15.39, 29.48], [-5.58, 14.24, 27.95], [-7.42, 13.3, 24.96], [-7.29, 15.36, 23.51], [-5.63, 14.24, 21.98], [-3.85, 13.1, 31.01], [-7.79, 3.1, 29.48], [-2.1, 13.97, 27.95], [-3.93, 13.03, 24.99], [-7.84, 3.05, 23.52], [-2.16, 13.96, 21.99], [-0.38, 12.83, 31.01], [-4.32, 2.83, 29.48], [-2.64, 1.68, 27.95], [-0.44, 12.78, 25.01], [-4.37, 2.78, 23.49], [-2.72, 1.64, 21.95], [-9.2, 10.42, 31.01], [-9.13, 12.45, 29.48], [-7.45, 11.3, 27.95], [-9.25, 10.38, 24.82], [2.81, 8.47, 23.37], [-7.51, 11.33, 21.79], [-5.72, 10.16, 31.01], [-5.65, 12.19, 29.48], [-3.97, 11.03, 27.95], [-5.79, 10.1, 24.85], [-5.73, 12.2, 23.42], [-4.03, 11.08, 21.81], [-2.25, 9.89, 31.01], [-2.18, 11.92, 29.48], [-0.5, 10.77, 27.95], [-2.33, 9.83, 24.86], [-2.23, 11.93, 23.45], [-0.54, 10.82, 21.84], [-0.64, 6.68, 31.01], [-0.58, 8.71, 29.48], [1.11, 7.56, 27.95], [-0.69, 6.66, 24.81], [-0.67, 8.73, 23.31], [1.04, 7.57, 21.77]], "largest_force_eV_per_A": 0.015}, "notes_on_the_results": {"warnings": ["YP has few states at its Fermi level, which its faces, strain or doping can therefore move, and it's calculated without spin–orbit coupling. On this k-mesh its slab shows a gap of 0.12 eV, within which that level is unsure, and the standard errors allow half of it.", "TiSe₂ has few states at its Fermi level, which its faces, strain or doping can therefore move, and it's calculated without spin–orbit coupling."]}, "run_times": ["structure search with the learned potential PET-MAD and D3 (190 atoms): 147 s on 16 vCPUs (AMD EPYC).", "r²SCAN+rVV10 relaxation of a slab in our DFT code, 3 runs (90 to 190 atoms): 65 to 520 s each on 16 vCPUs (AMD EPYC).", "r²SCAN+rVV10 single point of a slab in our DFT code (190 atoms): 526 s on 60 vCPUs (Intel Xeon).", "r²SCAN+rVV10 single point of a slab in our DFT code, 2 runs (90 to 100 atoms): 139 to 175 s each on 16 vCPUs (AMD EPYC)."]}